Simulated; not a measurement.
{"formula": "CaGa2P2", "space_group": "P6_3/mmc", "property": "Bader charges", "method": {"name": "r²SCAN, with Bader's analysis of the density", "program": "our DFT code", "known_error": "In our tests on over 100 crystals, our DFT code's and VASP's mean charges of an element differed by 0.01 e in the median, and by about 0.3 e at most, in perchlorates, where our DFT code's match a calculation with all the electrons."}, "notes": ["A Bader charge is not an oxidation state: in a salt it's usually smaller, and in an alloy it also counts how the atoms share the space.", "Our own script averages the atoms' charges, and gives any maximum of the density on a bond between two like atoms of a non-metal or metalloid to those atoms."], "caution": "The crystal's structure or ground state is in some doubt; see the notes after the results.", "values": {"mean_charges_e": {"Ca": 1.43, "Ga": 0.63, "P": -1.35}, "mean_basin_volumes_Å3": {"Ca": 13.5, "Ga": 17.5, "P": 28.1}}, "structure": {"cell": {"a": 3.839, "c": 16.397}, "sites": [["Ca", "2a", 0, 0, 0], ["Ga", "4f", "1/3", "2/3", 0.1754], ["P", "4f", "1/3", "2/3", 0.6154]], "relaxed_in": "r²SCAN", "starting_structure": "a calculated one from the Materials Project"}, "ground_state": {"method": "r²SCAN", "program": "our DFT code", "energy_above_hull_meV_per_atom": 0, "magnetic_order": "none"}, "notes_on_the_results": {"notes": ["The remaining notes are on the crystal's structure and ground state.", "In r²SCAN, a gap as narrow as this crystal's is often half the real one, or less."]}, "run_times": {"this_property": ["Our DFT code, r²SCAN single point with Bader charges (10 atoms, 300 k-points): 6 s on 4 vCPUs (AMD EPYC)."]}}